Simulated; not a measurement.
{"formula": "Hf3Zr2Pt3", "space_group": "P6_3/mcm", "property": "optical response and colour of a metal", "method": {"name": "r²SCAN", "program": "dft", "known_error": "In our tests on 21 metals, its reflectance near 633 nm missed the measured one by 4 percentage points in the median, but by 19 to 28 in copper, TiN and AuAl₂, and in an earlier test by 38 in VN."}, "notes": ["The spectrum is that of independent particles, without local fields or spin–orbit coupling. The free electrons' damping isn't calculated, but taken as 0.1 eV. The transitions between bands are smeared by 0.1 eV, and their lifetimes, which would smooth peaks and dips, are left out.", "A reflectance is a flat surface's at normal incidence, and the colour is that of its mirror reflection in daylight. They and ε are means over polarisations. The film is free-standing and has that mean ε, and the sunlight is AM1.5G. The sphere is far smaller than the wavelength, and a value for a range is a mean over photon energy.", "The lowest plasmon is taken as the first energy at which ε₁ rises through zero with an ε₂ under 2, or under 5 if that zero is sharp. The strongest peak of energy loss can lie far higher. Over 8 eV ε₁ often grazes zero, so the plasmon can be many eV wide, and another zero could have counted. Its energy hasn't been tested against measurement."], "structure": {"cell": {"a": 8.217, "c": 5.325}, "sites": [["Hf", "6g", 0.2434, 0, 0.25], ["Zr", "4d", "1/3", "2/3", 0], ["Pt", "6g", 0.6076, 0, 0.25]], "relaxed_in": "r²SCAN", "starting_structure": "a calculated one, made by putting other elements into a structure from the Materials Project or the Crystallography Open Database and relaxing it with the learned potential PET-OMat"}, "values": {"unscreened_plasma_energy_of_free_electrons_eV": 2.58, "least_unscreened_plasma_energy_over_polarisations_eV": 1.61, "polarisation_of_plasmon_and_onset": "along c", "lowest_plasmon_eV": 14.78, "interband_onset_eV": null, "reflectance_percent": {"450 nm": 52, "550 nm": 50, "633 nm": 53, "650 nm": 53}, "permittivity_at_633_nm": {"ε1": 2.7, "ε2": 22}, "interband_ε2": {"0.5 eV": 66, "0.75 eV": 35, "1 eV": 31, "1.25 eV": 28, "1.5 eV": 27, "2 eV": 21, "3 eV": 13, "5 eV": 13}, "colour_CIELAB": {"L*": 77, "a*": 2, "b*": 0, "C*": 2}, "sunlight_absorbed_by_an_opaque_piece_percent": 45, "daylight_through_a_10_nm_film_percent": 23, "width_of_hyperbolic_range_eV": 0.0, "absorption_of_a_small_sphere_in_water_um2_per_um3": {"400 to 700 nm": 15, "700 to 1350 nm": 4.7}, "mean_interband_ε2_from_800_to_2500_nm": 34}, "ground_state": {"method": "r²SCAN", "program": "dft", "energy_above_hull_meV_per_atom": 23, "magnetic_order": "none"}, "notes_on_the_results": {"notes": ["The free electrons' plasma energy is 2.58 eV (1.6 across c and 3.9 along c). The plasmon is given for light polarised along c, where the crystal conducts best. That polarisation's ε₁ first rises through zero at 1.06 eV, but with an ε₂ of 27 that is too damped to count as a plasmon. The lowest zero that is sharp, or has little loss, is the plasmon at 14.78 eV.", "Up to 8 eV, the mean ε₂ of the transitions between bands has a local peak of 14 at 4.6 eV. For light polarised along c, the ε₂ of the transitions between bands is already over 1 at 0.3 eV, the lowest energy that is looked at, so no onset is given. A clear window, in which it stays under 1 just above the plasmon, is looked for only where the plasmon lies under 5 eV.", "At 633 nm, by axis, ε is 4.1 + 20i across c and −0.11 + 25i along c. Depending on the polarisation, it reflects 51% across c and 57% along c, a contrast of 7 points by the unrounded values.", "The absorption of a small sphere of it in water has no strong, clear peak between 0.5 and 5 eV, but rises to 41 μm² per μm³ by 5 eV. The sphere's plasmon needs ε₁ near −3.5 and a small ε₂.", "From 7.02 eV to 8 eV, the highest that is looked at, ε₁ is negative for one polarisation and positive for another, and that is the widest of several such stretches. But to count as hyperbolic it has to be larger in size than ε₂ in both, and no such range is 0.05 eV wide. Within that stretch it comes nearest at 7.56 eV, where ε is 0.96 + 5.9i across c and −2.2 + 6.0i along c."]}, "run_times": {"this_property": ["r²SCAN single point with independent-particle optics (16 atoms, 216 k-points, 327 bands, k·p interpolation between the k-points): 2.6 min on 4 vCPUs (AMD EPYC)."]}}